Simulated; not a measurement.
{"formula": "Sr3Au2", "space_group": "P4/mbm", "property": "Bader charges", "method": {"name": "r²SCAN, with Bader's analysis of the density", "program": "our DFT code", "known_error": "In our tests on over 100 crystals, our DFT code's and VASP's mean charges of an element differed by 0.01 e in the median, and by about 0.3 e at most, in perchlorates, where our DFT code's match a calculation with all the electrons."}, "notes": ["Sites are numbered by element in the order of the structure's list, and are given only where an element's atoms differ by 0.05 e or more.", "A Bader charge is not an oxidation state: in a salt it's usually smaller, and in an alloy it also counts how the atoms share the space.", "Our own script averages the atoms' charges, and gives any maximum of the density on a bond between two like atoms of a non-metal or metalloid to those atoms.", "Electrons between the atoms, as in an electride, count as an atom's unless the density has a maximum there.", "The values leave out spin–orbit coupling."], "caution": "The crystal's structure or ground state is in some doubt; see the notes after the results.", "values": {"mean_charges_e": {"Sr": 1.1, "Au": -1.65}, "charges_of_unlike_sites_e": {"Sr1": 0.76, "Sr2": 1.27}, "mean_basin_volumes_Å3": {"Sr": 25.6, "Au": 42.2}}, "structure": {"cell": {"a": 8.405, "c": 4.566}, "sites": [["Sr", "2a", 0, 0, 0], ["Sr", "4h", 0.1617, 0.6617, 0.5], ["Au", "4g", 0.3707, 0.8707, 0]], "relaxed_in": "r²SCAN", "starting_structure": "a calculated one from the Open Quantum Materials Database"}, "ground_state": {"method": "r²SCAN", "program": "our DFT code", "energy_above_hull_meV_per_atom": 21, "magnetic_order": "none"}, "notes_on_the_results": {"notes": ["The remaining notes are on the crystal's structure and ground state.", "The crystal lies 21 meV per atom above another structure of this formula, a measured one (COD 1510468) in space group R-3."]}, "run_times": {"this_property": ["Our DFT code, r²SCAN single point with Bader charges (10 atoms, 300 k-points): 23 s on 4 vCPUs (AMD EPYC)."]}}